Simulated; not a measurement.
{"formula": "Rb2LiVCl6", "space_group": "C2/m", "property": "relaxed structure and formation energy", "method": {"name": "r²SCAN+U (U = 1 eV on V)", "program": "dft", "known_error": "On oxides and halides with a U in our tests, it missed measured formation enthalpies by 0.03 eV per atom and volumes by 1% on average. Its competing phases and elements may have used any of our builds. Put on one zero, their energies agreed within 0.13 meV per atom in nine of ten, but about one magnetic run in fifty ended in another state."}, "notes": ["A learned potential took the relaxation's first steps, and DFT finished it. No distortion of lower symmetry was looked for, except any that an order of spins or orbitals brings, so the crystal may be unstable against one.", "The hull is built from a list of measured and predicted phases of these elements, in the same method. Most of those were relaxed by a learned potential and then loosely by DFT, which in a few left the potential's cell as it was.", "The energies of the metals with a U, and of O₂, F₂ and Cl₂, each have a shift that is fitted to measured formation enthalpies.", "A label such as Rb1 counts that element's sites, in the structure's order.", "The formation energy is relative to bcc Rb, bcc Li, V's fitted energy and Cl₂'s fitted energy.", "In our tests on five chlorides and bromides, the gap in r²SCAN with a U was up to 1.5 eV too narrow.", "r²SCAN+U can choose the wrong magnetic order, or give one to a crystal that really has none.", "With a U, an order of the d orbitals can distort a crystal far more than it really does."], "caution": "Some of these results are doubtful; see the notes after them.", "values": {"formation_energy_eV_per_atom": -1.96, "energy_above_hull_meV_per_atom": 0, "band_gap_eV": 1.4, "gap_is_direct": false, "least_direct_gap_eV": 1.45, "density_g_per_cm3": 2.92, "volume_Å3_per_atom": 25.14, "magnetic_order": "ferromagnetic", "kind_of_order_is_decided_in_this_method": false, "net_moment_μB_per_formula_unit": 2.0, "dimensions_of_bonding": 3, "is_polar": false, "nearest_neighbours_Å": {"V–Cl": 2.39, "Li–Cl": 2.53, "Rb–Cl": 3.52}, "neighbours": {"Rb1 and Rb2": "12 Cl at 3.52 to 3.65 Å", "Li": "6 Cl (3 at 2.53, 1 at 2.54 and 2 at 2.55 Å) [LiCl₆ octahedron, angles 82 to 93°]", "V1 and V2": "6 Cl at 2.39 to 2.40 Å [VCl₆ octahedron]", "Cl1, Cl2, Cl3 and Cl4": "1 V at 2.39 to 2.40 Å, 1 Li at 2.53 to 2.55 Å and 4 Rb at 3.52 to 3.65 Å"}, "shortest_distances_of_other_pairs_Å": {"Li–V": 3.06}, "lowest_mixture_of_other_formulas": [{"formula": "Rb3V2Cl9", "space_group": "P6_3/mmc", "share_of_atoms": 0.467, "formation_energy_eV_per_atom": -1.874, "structure_is_by_analogy": true}, {"formula": "Rb3VCl6", "space_group": "P2_1/c", "share_of_atoms": 0.333, "formation_energy_eV_per_atom": -1.993, "structure_is_by_analogy": true}, {"formula": "LiCl", "space_group": "Fm-3m", "share_of_atoms": 0.2, "formation_energy_eV_per_atom": -2.059, "structure_is_from": "the Materials Project"}], "energy_above_that_mixture_meV_per_atom": -9}, "structure": {"cell": {"a": 12.209, "b": 7.045, "c": 12.38, "beta": 109.17}, "sites": [["Rb", "4i", 0.1258, 0, 0.3775], ["Rb", "4i", 0.2916, 0, 0.8728], ["Li", "4i", 0.4132, 0, 0.2381], ["V", "2a", 0, 0, 0], ["V", "2d", 0, 0.5, 0.5], ["Cl", "4i", 0.1986, 0, 0.1208], ["Cl", "4i", 0.382, 0, 0.6219], ["Cl", "8j", 0.042, 0.2407, 0.8826], ["Cl", "8j", 0.1189, 0.2621, 0.6203]], "relaxed_in": "r²SCAN+U (U = 1 eV on V)", "before_relaxation": {"source": "a calculated one from the Materials Cloud three-dimensional crystals database, as copied in the data set Massive Atomic Diversity", "space_group": "R-3m", "cell": {"a": 6.938, "c": 34.607}, "sites": [["Rb", "6c", 0, 0, 0.1252], ["Rb", "6c", 0, 0, 0.292], ["Li", "6c", 0, 0, 0.4131], ["V", "3a", 0, 0, 0], ["V", "3b", 0, 0, 0.5], ["Cl", "18h", 0.1589, 0.8411, 0.4601], ["Cl", "18h", 0.1603, 0.8397, 0.0394]]}}, "notes_on_the_results": {"notes": ["The crystal's structure is within 0.1 Å of space group R-3m.", "The crystal's relaxation began in space group R-3m with 20 atoms in the primitive cell, and didn't keep that symmetry.", "Through its 6 Cl, Li shares a face with 1 V, and corners with 3 V. Through its 6 Cl, V1 shares corners with 6 Li. Through its 6 Cl, V2 shares faces with 2 Li. That count leaves out Rb.", "Another structure of this formula, one from the Materials Project in space group P-3m1, lies 3 meV per atom below the crystal, which counts as a tie, and its volume is about 3% larger.", "The magnetic order is undecided, since the lowest states are too close to rank with confidence. The spins lie 7.0 Å or more apart and hardly couple, so they would be paramagnetic at all but the lowest temperatures.", "The gap depends on the order: in r²SCAN+U and on the same k-points, another state, with opposed spins and no net moment, has a gap that is 0.10 eV wider.", "Occupations of the d shells' natural orbitals, out of 1 for each spin, with U = 1 eV on V: V1, majority 0.99 × 2, 0.28 × 2, 0.13 and minority 0.23 × 2, 0.09, 0.07 × 2; V2, majority 0.99 × 2, 0.29, 0.28, 0.13 and minority 0.24, 0.23, 0.09, 0.07 × 2.", "The electrons with a U may settle in several states, and this is the lowest that a search found in this cell. The orbitals with a U have less symmetry than the starting structure, and the atoms were free to follow.", "The band gap is indirect, from the zone-boundary point k = (1, 0, 0) to the zone-boundary point k = (0, 0, 0.5). Both edges of the gap belong to the majority spin. The least direct gap within one spin lies at the zone-boundary point k = (1, 0, 0). Here k is in the reciprocal axes of the conventional cell."]}, "run_times": {"relaxation_and_ground_state": ["r²SCAN+U single point, 3 runs (20 atoms, 25 k-points, spin-polarised): 60 s to 1.7 min each on 4 vCPUs (AMD EPYC), summing to 3.8 min.", "r²SCAN+U search for the lowest filling of the orbitals, 3 runs (20 atoms, 4 k-points, spin-polarised, light settings): 15 s to 6.1 min each on 4 vCPUs (AMD EPYC), summing to 9.9 min.", "r²SCAN+U single point, 13 runs (20 atoms): from 18 s (15 k-points, spin-polarised, light settings) to 65 s (25 k-points, spin-polarised) on 4 vCPUs (AMD EPYC), summing to 7.1 min.", "r²SCAN+U single point, 7 runs (40 atoms, 12 k-points, spin-polarised, light settings): 16 to 32 s each on 16 vCPUs (AMD EPYC), summing to 2.5 min.", "r²SCAN+U relaxation, 7 runs (spin-polarised): from 20 s (20 atoms, 25 k-points, 6 steps) to 73 s (40 atoms, 54 k-points, 2 steps) on 16 vCPUs (AMD EPYC), summing to 4.1 min.", "r²SCAN+U single point with band energies, 2 runs (20 atoms, 108 k-points, spin-polarised): 25 s (bands at 21 k-points) and 32 s (bands at 53 k-points) on 16 vCPUs (AMD EPYC).", "Together these used 3.4 vCPU-hours."]}}